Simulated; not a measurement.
{"reaction": "CuCp(CNMe) → CuCp + CNMe", "what": "Loss of CNMe from (cyclopentadienyl)(methyl isocyanide)copper as a neutral molecule, in the gas", "ligands": {"Cp": "cyclopentadienyl", "CNMe": "methyl isocyanide"}, "about": "Each species is calculated as one uncharged molecule in vacuum, in its lowest form found, whatever its form in a real solid, liquid or vapour. Molecules are chosen to fill series, and some have never been made.", "series": ["Loss of L from CuCpL as a neutral molecule, in the gas", "Loss of CNMe from Cu(CNMe)Z as a neutral molecule, in the gas"], "method": {"program": "The DFT code, in Gaussian basis sets, with all electrons and scalar relativity (X2C).", "structures": "Shapes, conformers and spins were searched with the learned potential OrbMol-v2. The lowest few of each spin were then relaxed in PBE0-D3(BJ), which also gave the harmonic vibrations. That used x2c-TZVPPall on C and H, and the energies' basis on other atoms.", "energies": "Single points on those structures, each with a search for lower electronic states, in x2c-TZVPPall (quadruple zeta from K on) with added diffuse functions, and with no counterpoise correction. Open shells are unrestricted, and so is a singlet where that lowers it. Each species has the spin that is lowest in ωB97M-V, which is the main method. ωB97M(2) is a double hybrid. Its second-order term can fail badly for a partly filled d shell, above all in the first row.", "CCSD(T)": "On restricted Hartree–Fock orbitals, in x2c-TZVPPall, plus MP2's change on going to x2c-QZVPPall with added diffuse functions. Hf to Hg instead have cc-pwCVTZ-PP and cc-pwCVQZ-PP, with core potentials. The valence is correlated, with any shells just under it, and the rest is frozen. It isn't extrapolated to a complete basis.", "thermal_terms": "An ideal gas at 1 bar, of rigid rotors with PBE0-D3(BJ)'s unscaled harmonic vibrations. The entropy of modes under about 100 cm⁻¹ is damped by Grimme's formula. Only one conformer counts, so entropies and free energies of floppy molecules are rough. All the methods share these terms, and the spin–orbit shift.", "charges_and_bond_orders": "Intrinsic charges and spin populations come from the DFT code's own form of intrinsic atomic orbitals, and bond orders are Wiberg–Mayer indices in similar orbitals.", "spin_orbit_coupling": "Only degenerate radicals' first-order lowering is counted, from their PBE0 orbitals, or for a free atom from the DFT code's built-in PBE atom."}, "check_against_measurements": "On 25 measured binding enthalpies of neutral ligands (mostly CO on transition metals, and amines and ethers on group 13), ωB97M-V is off by a mean of 13 kJ/mol (12%), and misses the marks that were set beforehand. Its changes between like molecules are 52% off, and 23 of the 27 clear ones have the right sign. The other methods' mean errors are PBE0-D3(BJ) 14% (a miss), r²SCAN-D4 17% (a miss), ωB97M(2) 27% (a miss), CCSD(T) 9.9% on 18. CCSD(T)'s leaves out 2 cases with a free Cu atom or opposed spins, withheld by a rule made after this check showed that such values can be far off.", "check_of_the_search": "Of 139 random reactions that were searched again, with 2.5 times the effort and other random starts, 0 of 263 species and 2 of 32 saddles came out over 4 kJ/mol lower. The largest fall in a barrier was 41 kJ/mol (13%). The reaction enthalpies moved by a mean of 0.1 kJ/mol (0.04%). That leaves out 1 whose repeat hadn't ended.", "doubts": ["Some of these results are doubtful; see the notes after them."], "products_less_reactants": {"enthalpy_at_298_K_kJ_per_mol": {"ωB97M-V": 194.9, "PBE0-D3(BJ)": 221.2, "r²SCAN-D4": 265.4, "ωB97M(2)": 243.2, "CCSD(T)": 229.3}, "agreement": "The 5 values agree on its sign. They span 71 kJ/mol, or 36% of ωB97M-V's.", "its_parts_kJ_per_mol": {"ωB97M-V electronic energy": 202.9, "spin–orbit shift": 0.0, "PBE0-D3(BJ) zero-point energy": -7.9, "heating to 298 K": -0.2}, "PBE0-D3(BJ)_entropy_at_298_K_J_per_mol_K": 145, "ωB97M-V_Gibbs_energy_at_1_bar_kJ_per_mol": {"298 K": 152, "500 K": 120, "700 K": 88}, "D3(BJ)_dispersion's_part_of_PBE0's_value_kJ_per_mol": 6.6}, "the_broken_bond_in_PBE0-D3(BJ)": {"ligand": "CNMe", "distances_Å": {"Cu–C": 1.782}, "bond_order": 0.72, "relaxed_force_constant_N_per_m": 274, "ligand's_intrinsic_charge_e": -0.02, "ligand's_Bader_charge_e": -0.01, "electronic_energy_to_part_the_unrelaxed_fragments_kJ_per_mol": 231, "their_relaxation_afterwards_kJ_per_mol": {"the rest": -2, "the ligand": 0}}, "ceilings_on_the_rate": {"method": "A rough ceiling, as no path was searched: the equilibrium constant, times the rate at which the two products would rejoin if every collision of hard spheres 5 Å across did so, and at most kT/h. A barrier to rejoining, a change of spin or the need to line up makes the real rate lower, perhaps by powers of ten. It's the forward rate alone, in the high-pressure limit, so a small molecule at a reactor's pressure can be far slower, and a surface far faster. The rates aren't checked against measurements, and an error of 10 kJ/mol changes one 8-fold at 300 °C. The methods share their entropies, whose error can be tenfold too, and isn't in the spread.", "200 °C": {"log10_of_the_rate_per_s": {"ωB97M-V": -3.9, "PBE0-D3(BJ)": -6.8, "r²SCAN-D4": -11.7, "ωB97M(2)": -9.2, "CCSD(T)": -7.7}, "spread_across_methods_in_powers_of_ten": 7.8, "in_ωB97M-V": {"set_by": "the products' parting", "ΔH_kJ_per_mol": 193, "log10_of_the_prefactor_of_exp(−ΔH/RT)_per_s": 17.4}}, "300 °C": {"log10_of_the_rate_per_s": {"ωB97M-V": -0.1, "PBE0-D3(BJ)": -2.5, "r²SCAN-D4": -6.5, "ωB97M(2)": -4.5, "CCSD(T)": -3.2}, "spread_across_methods_in_powers_of_ten": 6.4, "in_ωB97M-V": {"set_by": "the products' parting", "ΔH_kJ_per_mol": 191, "log10_of_the_prefactor_of_exp(−ΔH/RT)_per_s": 17.4}}, "400 °C": {"log10_of_the_rate_per_s": {"ωB97M-V": 2.6, "PBE0-D3(BJ)": 0.5, "r²SCAN-D4": -2.9, "ωB97M(2)": -1.2, "CCSD(T)": -0.1}, "spread_across_methods_in_powers_of_ten": 5.5, "in_ωB97M-V": {"set_by": "the products' parting", "ΔH_kJ_per_mol": 190, "log10_of_the_prefactor_of_exp(−ΔH/RT)_per_s": 17.3}}}, "species": [{"species": "CuCp(CNMe)", "name": "(cyclopentadienyl)(methyl isocyanide)copper", "formula": "C7H8CuN", "spin": "singlet", "starts_relaxed": {"by the learned potential": 48, "by DFT, until clearly higher": 1}, "in_PBE0-D3(BJ)": {"bonds_to_the_centre": [{"ligand": "Cp", "count": 1, "binds": "by 5 of its 5 possible donor atoms", "distances_Å": {"Cu–C": [2.19, 2.19, 2.191, 2.192, 2.192]}, "sum_of_those_bonds'_orders": 0.47, "ligand's_intrinsic_charge_e": -0.83}, {"ligand": "CNMe", "count": 1, "distances_Å": {"Cu–C": 1.782}, "bond_order": 0.72, "relaxed_force_constant_N_per_m": 274, "ligand's_intrinsic_charge_e": -0.02}], "angles_degrees": {"C–Cu–Cp": [180]}, "centre's_charge_e": {"intrinsic": 0.85, "Bader": 0.55}, "dipole_moment_D": 6.03, "highest_filled_level_eV": -5.53, "orbital_gap_eV": 5.06, "zero_point_energy_kJ_per_mol": 343.2, "entropy_at_298_K_J_per_mol_K": 404, "strongest_harmonic_infrared_bands_[cm⁻¹,km/mol]": [[788, 144], [1029, 42], [1449, 47], [2287, 1127], [3058, 36]], "atoms_Å": "Cu 0.000 0.000 0.000; C -1.835 1.109 -0.446; C -1.629 1.108 0.957; C -0.406 1.774 1.221; C 0.144 2.187 -0.019; C -0.739 1.776 -1.049; H -2.685 0.690 -0.963; H -2.295 0.688 1.695; H 0.023 1.950 2.195; H 1.065 2.733 -0.154; H -0.609 1.955 -2.105; C 0.871 -1.549 -0.130; N 1.441 -2.560 -0.215; C 2.130 -3.781 -0.316; H 3.205 -3.601 -0.314; H 1.856 -4.287 -1.243; H 1.875 -4.422 0.528"}}, {"species": "CuCp", "name": "(cyclopentadienyl)copper", "formula": "C5H5Cu", "spin": "singlet", "spins_tried": ["singlet", "triplet"], "starts_relaxed": {"by the learned potential": 30, "by DFT, until clearly higher": 2}, "in_PBE0-D3(BJ)": {"bonds_to_the_centre": [{"ligand": "Cp", "count": 1, "binds": "by 5 of its 5 possible donor atoms", "distances_Å": {"Cu–C": [2.158, 2.158, 2.158, 2.159, 2.159]}, "sum_of_those_bonds'_orders": 0.66, "ligand's_intrinsic_charge_e": -0.9}], "centre's_charge_e": {"intrinsic": 0.89, "Bader": 0.54}, "dipole_moment_D": 2.35, "highest_filled_level_eV": -5.68, "orbital_gap_eV": 3.53, "zero_point_energy_kJ_per_mol": 216.4, "entropy_at_298_K_J_per_mol_K": 303, "strongest_harmonic_infrared_bands_[cm⁻¹,km/mol]": [[305, 9], [762, 11], [784, 159], [1019, 61], [3254, 8]], "atoms_Å": "Cu 0.000 0.000 0.000; C 1.941 -0.126 0.936; C 1.049 -1.031 1.579; C 0.610 -1.978 0.611; C 1.230 -1.658 -0.630; C 2.053 -0.514 -0.429; H 2.477 0.681 1.412; H 0.791 -1.030 2.627; H -0.038 -2.820 0.797; H 1.134 -2.216 -1.549; H 2.689 -0.052 -1.169"}}, {"species": "CNMe", "name": "methyl isocyanide", "formula": "C2H3N", "smiles": "[C-]#[N+]C", "spin": "singlet"}], "notes_on_the_results": {"doubts": ["ωB97M-V's reaction energy is 34 kJ/mol below CCSD(T)'s 237 (both electronic), so the main value is unsure."]}, "run_times": ["search over shapes, conformers and spins, with the learned potential OrbMol-v2, 3 runs (6 to 17 atoms): 15 to 115 s each on 4 vCPUs (AMD EPYC).", "PBE0-D3(BJ) relaxations and vibrations, in the DFT code (17 atoms): 187 s on 8 vCPUs (AMD EPYC).", "single points in four functionals, with PBE0's charges and bond orders, in the DFT code (17 atoms): 137 s on 8 vCPUs (AMD EPYC).", "PBE0-D3(BJ) relaxations and vibrations, in the DFT code, 2 runs (6 to 11 atoms): 20 to 204 s each on 4 vCPUs (AMD EPYC).", "single points in four functionals, with PBE0's charges and bond orders, in the DFT code, 2 runs (6 to 11 atoms): 32 to 638 s each on 4 vCPUs (AMD EPYC).", "CCSD(T) in a triple-zeta basis, and MP2 in a quadruple-zeta one, in the DFT code, 2 runs (11 to 17 atoms): 72 to 405 s each on 16 vCPUs (AMD EPYC).", "CCSD(T) in a triple-zeta basis, and MP2 in a quadruple-zeta one, in the DFT code (6 atoms): 10 s on 4 vCPUs (AMD EPYC).", "PBE0-D3(BJ) single points of the two unrelaxed fragments, in the DFT code (11 atoms): 31 s on 4 vCPUs (AMD EPYC)."]}